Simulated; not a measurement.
{"formula": "Sc3Ru4Sn", "space_group": "R-3m", "property": "optical response and colour of a metal", "method": {"name": "r²SCAN", "program": "dft", "known_error": "In our tests on 21 metals, its reflectance near 633 nm missed the measured one by 4 percentage points in the median, but by 19 to 28 in copper, TiN and AuAl₂, and in an earlier test by 38 in VN."}, "notes": ["The spectrum is that of independent particles, without local fields or spin–orbit coupling. The free electrons' damping isn't calculated, but taken as 0.1 eV. The transitions between bands are smeared by 0.1 eV, and their lifetimes, which would smooth peaks and dips, are left out.", "A reflectance is a flat surface's at normal incidence, and the colour is that of its mirror reflection in daylight. They and ε are means over polarisations. The film is free-standing and has that mean ε, and the sunlight is AM1.5G. The sphere is far smaller than the wavelength, and a value for a range is a mean over photon energy. The dip is the lowest clear local minimum from 390 to 750 nm, and its place is only rough.", "The lowest plasmon is taken as the first energy at which ε₁ rises through zero with an ε₂ under 2, or under 5 if that zero is sharp. The strongest peak of energy loss can lie far higher. Over 8 eV ε₁ often grazes zero, so the plasmon can be many eV wide, and another zero could have counted. Its energy hasn't been tested against measurement."], "structure": {"cell": {"a": 4.519, "c": 22.086}, "sites": [["Sc", "3a", 0, 0, 0], ["Sc", "6c", 0, 0, 0.2486], ["Ru", "6c", 0, 0, 0.1255], ["Ru", "6c", 0, 0, 0.3762], ["Sn", "3b", 0, 0, 0.5]], "relaxed_in": "r²SCAN", "starting_structure": "a calculated one from the Alexandria database"}, "values": {"unscreened_plasma_energy_of_free_electrons_eV": 4.07, "polarisation_of_plasmon_and_onset": "none, as they are those of the mean ε", "lowest_plasmon_eV": 12.96, "interband_onset_eV": null, "reflectance_percent": {"450 nm": 44, "550 nm": 43, "633 nm": 39, "650 nm": 37}, "permittivity_at_633_nm": {"ε1": 7.7, "ε2": 12}, "dip_in_reflectance": {"wavelength_nm": 680, "reflectance_percent": 35}, "interband_ε2": {"0.5 eV": 119, "0.75 eV": 58, "1 eV": 27, "1.25 eV": 16, "1.5 eV": 9.5, "2 eV": 13, "3 eV": 15, "5 eV": 14}, "colour_CIELAB": {"L*": 71, "a*": -2, "b*": -1, "C*": 2}, "sunlight_absorbed_by_an_opaque_piece_percent": 44, "daylight_through_a_10_nm_film_percent": 30, "width_of_hyperbolic_range_eV": 0.0, "absorption_of_a_small_sphere_in_water_um2_per_um3": {"400 to 700 nm": 12, "700 to 1350 nm": 9.1}, "mean_interband_ε2_from_800_to_2500_nm": 39}, "ground_state": {"method": "r²SCAN", "program": "dft", "energy_above_hull_meV_per_atom": 9, "magnetic_order": "none"}, "notes_on_the_results": {"notes": ["The free electrons' plasma energy is 4.07 eV (4.0 across c and 4.1 along c). The mean ε₁ first rises through zero at 1.68 eV, but with an ε₂ of 8.4 that is too damped to count as a plasmon. The lowest zero that is sharp, or has little loss, is the plasmon at 12.96 eV.", "Up to 8 eV, the mean ε₂ of the transitions between bands has a local peak of 19 at 3.9 eV. It is already over 1 at 0.3 eV, the lowest energy that is looked at, so no onset is given. A clear window, in which it stays under 1 just above the plasmon, is looked for only where the plasmon lies under 5 eV.", "At 633 nm, depending on the polarisation, it reflects 40% across c and 36% along c, a contrast of 5 points by the unrounded values.", "Between 0.5 and 5 eV, a small sphere of it in water absorbs with its most prominent peak at 1.59 eV, where its cross-section for each volume is 19 μm² per μm³ and ε is −1.7 + 7.8i for the polarisation that absorbs most. By 5 eV that cross-section has risen further, to 39. The sphere's plasmon needs ε₁ near −3.5 and a small ε₂.", "From 4.05 eV to 4.44 eV, ε₁ is negative for one polarisation and positive for another, and that is the widest of several such stretches. But to count as hyperbolic it has to be larger in size than ε₂ in both, and no such range is 0.05 eV wide. Within that stretch it comes nearest at 4.16 eV, where ε is −0.66 + 17i across c and 1.9 + 17i along c."]}, "run_times": {"this_property": ["r²SCAN single point with independent-particle optics (8 atoms, 500 k-points, 132 bands, k·p interpolation between the k-points): 81 s on 4 vCPUs (AMD EPYC)."]}}